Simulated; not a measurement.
{"formula": "PdAg", "space_group": "P-6m2", "property": "plasma frequency and Fermi velocity", "method": {"name": "r²SCAN", "program": "The DFT code and BoltzTraP2 26.3.1", "known_error": "In our tests on 28 metals, its plasma frequencies missed the measured ones by 13% in the median and were mostly too high, most of all in the magnets Fe and FeSn, at 1.7 and 2.6 times the measured."}, "notes": ["BoltzTraP2 interpolated the bands from 448 irreducible k-points. The sums over the Fermi surface are at 300 K, without spin–orbit coupling. The plasma frequency is Drude's, unscreened. All electrons are taken to have one mean free path λ, which isn't calculated. Correlations that make electrons heavier are left out."], "structure": {"cell": {"a": 2.817, "c": 4.653}, "sites": [["Pd", "1a", 0, 0, 0], ["Ag", "1d", "1/3", "2/3", 0.5]], "relaxed_in": "r²SCAN", "starting_structure": "a calculated one from the Materials Project"}, "values": {"plasma_frequency_eV": 6.43, "rms_fermi_velocity_1e5_m_per_s": 6.99, "resistivity_times_mean_free_path_1e-16_ohm_m2": 9.32, "lowest_plasma_frequency_eV": 6.05, "highest_plasma_frequency_eV": 6.61, "resistivity_times_mean_free_path_along_best_axis_1e-16_ohm_m2": 8.09, "resistivity_times_mean_free_path_along_worst_axis_1e-16_ohm_m2": 13.4}, "ground_state": {"method": "r²SCAN", "program": "dft", "energy_above_hull_meV_per_atom": 12, "magnetic_order": "none"}, "notes_on_the_results": {"notes": ["The plasma frequency is 6.61 eV in the ab plane and 6.05 along c, with a root mean square of 6.43. On their own k-mesh, these sums have 0.52 states per eV and atom at the Fermi level.", "The resistivity times λ is 8.09 × 10⁻¹⁶ Ω m² in the ab plane and 13.4 along c, with a harmonic mean of 9.32.", "The remaining notes are on the crystal's structure and ground state.", "The crystal lies 12 meV per atom above another structure of this formula, one from the Materials Project in space group R-3m."]}, "run_times": {"this_property": ["r²SCAN single point with band energies, 3 runs (2 atoms, 1,764 k-points): from 10 s (bands at 448 k-points) to 15 s (bands at 320 k-points) on 4 vCPUs (Intel Xeon), summing to 36 s.", "BoltzTraP2, band interpolation and Boltzmann transport, 2 runs (2 atoms, 3 bands): 13 s (180 irreducible k-points) and 15 s (448 irreducible k-points) on 4 vCPUs (AMD EPYC).", "Together these used 4.3 vCPU-minutes."]}}